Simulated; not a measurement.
{"formula": "Tl3Mg2US6", "space_group": "C2/m", "property": "magnetic ground state among collinear orders", "method": {"name": "r²SCAN", "program": "dft", "known_error": "On compounds of Ce, Yb and the actinides in our tests, it told rightly whether a magnet has a net moment or is an antiferromagnet in 29 of 41, and gave moments to 30 of 43 that have no magnetic order. Its competing phases and elements may have used any of our builds. Put on one zero, their energies agreed within 0.13 meV per atom in nine of ten, but about one magnetic run in fifty ended in another state."}, "notes": ["The moments are spins alone, and a site's is that within a sphere whose radius is about 0.4 of its atom's shortest bond.", "A label such as S1 counts that element's sites, in the structure's order.", "The values with spin–orbit coupling rest on a further run, with no atom moved and the spins started along c. All the others leave it out. A small change in an actinide's spin doesn't show that the coupling matters little.", "A partly filled 5f shell has several states in r²SCAN, and a calculation can end in one that is up to 0.1 eV per atom above the lowest, with another gap and another ranking of the magnetic orders.", "The moments on uranium are the spins alone, without the orbital moment, which opposes the spin and is usually as large or larger. The real moments on uranium, and their order, may be quite different, or they may vanish.", "r²SCAN puts the filled 5f levels of uranium too high and the empty ones too low, so the real gap may be much wider than r²SCAN's.", "With spin–orbit coupling a gap in r²SCAN is usually too narrow, so it needn't be nearer the real one than the gap without."], "caution": "Some of these results are doubtful; see the notes after them.", "structure": {"cell": {"a": 6.658, "b": 11.537, "c": 7.83, "beta": 106.38}, "sites": [["Tl", "2a", 0, 0, 0], ["Tl", "4g", 0, 0.3319, 0], ["Mg", "4h", 0, 0.1666, 0.5], ["U", "2d", 0, 0.5, 0.5], ["S", "4i", 0.2339, 0, 0.6933], ["S", "8j", 0.2291, 0.3349, 0.6911]], "relaxed_in": "r²SCAN", "starting_structure": "a calculated one from the Alexandria database"}, "values": {"magnetic_order": "antiferromagnetic", "kind_of_order_is_decided_in_this_method": true, "net_moment_μB_per_formula_unit": 0.0, "site_moments_μB": {"U": [1.23, -1.23], "S1": [0.04, -0.04], "S2": [0.05, -0.05]}, "with_spin_orbit": {"sizes_of_spin_moments_μB": {"U": 1.12}}, "without_it_on_the_same_k_points": {"sizes_of_spin_moments_μB": {"U": 1.23}}, "list_of_orders": [{"order": "the ground state's order (spins opposed in none of the U–U pairs at 6.66 Å and all at 7.83 Å)", "energy_meV_per_magnetic_atom": -2.2}, {"order": "spins opposed in 2/3 of the U–U pairs at 6.66 Å and all at 7.83 Å", "energy_meV_per_magnetic_atom": -1.2}, {"order": "spins opposed in 2/3 of the U–U pairs at 6.66 Å and none at 7.83 Å", "energy_meV_per_magnetic_atom": -1.1}, {"order": "parallel spins", "energy_meV_per_magnetic_atom": 0}]}, "ground_state": {"method": "r²SCAN", "program": "dft", "energy_above_hull_meV_per_atom": 0}, "notes_on_the_results": {"notes": ["By their coarse meshes of k-points, the list's energies can be several meV off.", "Spins are parallel out to 6.66 Å, and opposed in all of the U–U pairs at 7.83 Å and in all at 8.73 Å. The spins form alternating (001) layers, 7.5 Å apart. With its spins parallel, the net moment is 1.00 μB per formula unit, which counts the spin outside the spheres too.", "This is the lowest state found from seven collinear starts. The list's distances and energies, per U, are from rougher runs with fewer k-points, on the structure relaxed from parallel spins. With the full k-points, and relaxed only where that promised a gain, this state lies 2.2 meV per U below parallel spins. Relaxing this order promised next to no gain, so its structure is the one to which the parallel start relaxed. The list leaves out the state without moments, which lies at +657."]}}